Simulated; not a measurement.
{"formula": "NaPdAlF6", "space_group": "P-31c", "property": "refractive index and optical absorption", "method": {"name": "r²SCAN by independent particles, moved to HSE06's gap, without excitons, local fields, phonons or spin–orbit coupling", "program": "dft", "known_error": "We have no test on magnets, and in our tests on 54 other crystals with direct gaps over 1.2 eV, it missed the refractive index measured below the gap by 3% on average."}, "notes": ["In a magnet one shift for all transitions is crude, and those within an ion's own shell, which colour many such crystals, are missing.", "The onsets share the error of HSE06's gap. In our one test on a magnet of a 4d or 5d metal HSE06's gap was about 2 eV wider than the measured one, and in 44 magnetic insulators of 3d metals it missed by 0.7 eV on average.", "The remaining notes are on the crystal's structure and ground state.", "r²SCAN can choose the wrong magnetic order, or give one to a crystal that really has none."], "caution": "The crystal's structure or ground state is in some doubt; see the notes after the results.", "structure": {"cell": {"a": 5.323, "c": 9.26}, "sites": [["Na", "2b", 0, 0, 0], ["Pd", "2c", "1/3", "2/3", 0.25], ["Al", "2d", "2/3", "1/3", 0.25], ["F", "12i", 0.0514, 0.385, 0.6394]], "relaxed_in": "r²SCAN", "starting_structure": "a calculated one from the Alexandria database"}, "values": {"refractive_index_at_long_wavelengths": 1.47, "electronic_permittivity": 2.17, "refractive_index_at_589_nm": 1.49, "refractive_index_at_589_nm_by_polarisation": {"across c": 1.51, "along c": 1.44}, "birefringence_at_long_wavelengths": 0.057, "birefringence_at_589_nm": 0.063, "abbe_number": 54, "onset_of_direct_absorption_at_1_per_μm_eV": 4.66, "onset_above_band_gap_eV": 0.46, "onset_of_direct_absorption_at_10_per_μm_eV": 6.42, "direct_absorption_at_589_nm_per_μm": 0, "efficiency_of_an_ideal_solar_cell_0.5_μm_thick_by_direct_absorption_percent": 0.0}, "ground_state": {"method": "r²SCAN", "program": "dft", "energy_above_hull_meV_per_atom": 28, "magnetic_order": "ferromagnetic", "kind_of_order_is_decided_in_this_method": false}, "notes_on_the_results": {"notes": ["Every transition is moved up by 1.88 eV, which makes the least direct gap 4.62 eV, as in HSE06. The band gap in HSE06 is 4.19 eV, and without a phonon or the flip of a spin nothing is absorbed between the two.", "The transition across r²SCAN's least direct gap, at M, is forbidden or nearly so: its Kane energy 2|p|²/m is under 0.01 eV. No transition at that point up to 3.0 eV higher has a mean Kane energy of 1 eV.", "The polarisations' onsets lie close together: their spread, from where one reaches 1 per μm to where all do, is 0.02 eV.", "Up to 12 eV, the mean ε₂, smoothed by 0.1 eV, has peaks of 3.1 at 7.2 eV, 1.1 at 8.0 eV, 0.64 at 8.6 eV and 0.35 at 9.3 eV.", "The remaining notes are on the crystal's structure and ground state.", "The magnetic order is undecided, since the lowest states are too close to rank with confidence.", "Without a U, the gap in r²SCAN of a compound with moments on an open d shell can be several times too narrow."]}, "run_times": {"this_property": ["HSE06 single point with band energies (18 atoms, 48 k-points, bands at 2 k-points, spin-polarised): 37 s on 16 vCPUs (Intel Xeon).", "r²SCAN single point with independent-particle optics (18 atoms, 196 k-points, 135 bands, k·p interpolation between the k-points, spin-polarised): 32 s on 16 vCPUs (Intel Xeon).", "r²SCAN single point with independent-particle optics (18 atoms, 196 k-points, 1 k-point for the optics, 38 empty bands, spin-polarised): 20 s on 16 vCPUs (Intel Xeon).", "Together these used 24 vCPU-minutes."]}}